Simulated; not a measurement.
{"formula": "Pd2PtAu8", "space_group": "C2/m", "property": "relaxed structure and formation energy", "method": {"name": "r²SCAN", "program": "dft", "known_error": "On alloys and other crystals with few anions or none in our tests, it missed measured formation enthalpies by 0.05 eV per atom and volumes by 1.5% on average. Its competing phases and elements may have used any of our builds. Put on one zero, their energies agreed within 0.13 meV per atom in nine of ten, but about one magnetic run in fifty ended in another state."}, "notes": ["A learned potential took the relaxation's first steps, and DFT finished it. No distortion of lower symmetry was looked for, except any that an order of spins or orbitals brings, so the crystal may be unstable against one.", "The values with spin–orbit coupling rest on a further run, with no atom moved. All the others leave it out.", "The hull is built from a list of measured and predicted phases of these elements, in the same method. Most of those were relaxed by a learned potential and then loosely by DFT, which in a few left the potential's cell as it was.", "In our tests the cohesive energies of 22 transition metals missed by 0.4 eV per atom on average, and a compound carries its elements' errors in proportion.", "The states at the Fermi level are averaged over about 0.1 eV.", "A label such as Au1 counts that element's sites, in the structure's order.", "The formation energy is relative to fcc Pd (ferromagnetic in r²SCAN, unlike the real metal; the moments lower that metal by about 10 meV per Pd atom), fcc Pt and fcc Au.", "Our list of phases has no other structure of this formula, so none was compared."], "values": {"formation_energy_eV_per_atom": -0.05, "energy_above_hull_meV_per_atom": 18, "cohesive_energy_eV_per_atom": 3.8, "band_gap_eV": 0.0, "states_at_fermi_level_per_eV_per_atom": 0.28, "unenhanced_sommerfeld_coefficient_mJ_per_K2_per_mol_of_atoms": 0.67, "density_g_per_cm3": 17.84, "volume_Å3_per_atom": 16.78, "magnetic_order": "none", "formation_energy_with_spin_orbit_eV_per_atom": -0.055, "band_gap_with_spin_orbit_eV": 0.0, "states_at_fermi_level_with_spin_orbit_per_eV_per_atom": 0.31, "dimensions_of_bonding": 3, "is_polar": false, "nearest_neighbours_Å": {"Pd–Au": 2.83, "Au–Au": 2.85, "Pt–Au": 2.86}, "neighbours": {"Pd": "10 Au at 2.83 to 2.88 Å and 2 Pd at 2.88 Å [cuboctahedron]", "Pt": "12 Au (6 at 2.86, 2 at 2.87 and 4 at 2.91 Å) [cuboctahedron]", "Au1": "3 Pd (1 at 2.84 and 2 at 2.86 Å), 8 Au (3 at 2.86, 4 at 2.90 and 1 at 2.93 Å) and 1 Pt at 2.87 Å [cuboctahedron]", "Au2": "8 Au at 2.85 to 2.88 Å, 1 Pt at 2.86 Å and 3 Pd (1 at 2.86 and 2 at 2.88 Å) [cuboctahedron]", "Au3": "3 Pd (1 at 2.83 and 2 at 2.86 Å), 7 Au at 2.85 to 2.88 Å and 2 Pt at 2.91 Å [cuboctahedron]", "Au4": "2 Pt at 2.86 Å, 1 Pd at 2.87 Å and 9 Au (3 at 2.87, 1 at 2.88 and 5 at 2.90 Å) [cuboctahedron]"}, "lowest_mixture_of_other_formulas": [{"formula": "PdAu5", "space_group": "Cmmm", "share_of_atoms": 0.545, "formation_energy_eV_per_atom": -0.064, "structure_is_from": "Alexandria"}, {"formula": "PdAu3", "space_group": "I4/mmm", "share_of_atoms": 0.364, "formation_energy_eV_per_atom": -0.092, "structure_is_from": "the Materials Project"}, {"formula": "Pt", "share_of_atoms": 0.091}], "energy_above_that_mixture_meV_per_atom": 18}, "structure": {"cell": {"a": 14.613, "b": 4.09, "c": 6.4, "beta": 105.17}, "sites": [["Pd", "4i", 0.2732, 0, 0.3635], ["Pt", "2a", 0, 0, 0], ["Au", "4i", 0.0933, 0, 0.4549], ["Au", "4i", 0.1816, 0, 0.9096], ["Au", "4i", 0.3614, 0, 0.8131], ["Au", "4i", 0.4546, 0, 0.2697]], "relaxed_in": "r²SCAN", "before_relaxation": {"source": "a calculated one from the Alexandria database", "space_group": "C2/m", "cell": {"a": 14.752, "b": 4.133, "c": 6.454, "beta": 105.22}, "sites": [["Pd", "4i", 0.2732, 0, 0.3639], ["Pt", "2a", 0, 0, 0], ["Au", "4i", 0.0932, 0, 0.4545], ["Au", "4i", 0.1816, 0, 0.9095], ["Au", "4i", 0.3616, 0, 0.8136], ["Au", "4i", 0.4545, 0, 0.2698]]}}, "notes_on_the_results": {"notes": ["No lower state came from starting with parallel or opposed spins."]}, "run_times": {"relaxation_and_ground_state": ["The learned potential PET-MAD, first guess at the structure, which DFT may not use (11 atoms): 14 s on 4 vCPUs (AMD EPYC).", "r²SCAN single point, 5 runs (11 atoms): from 18 s (200 k-points, light settings) to 21 s (240 k-points, light settings) on 4 vCPUs (AMD EPYC), summing to 95 s.", "r²SCAN single point, 8 runs: from 10 s (11 atoms, 200 k-points, spin-polarised, light settings) to 42 s (22 atoms, 120 k-points, spin-polarised, light settings) on 16 vCPUs (AMD EPYC), summing to 2.9 min.", "r²SCAN relaxation, 2 runs (11 atoms): 18 s (225 k-points, 6 steps) and 22 s (540 k-points, 4 steps) on 16 vCPUs (AMD EPYC).", "r²SCAN single point with band energies (11 atoms, 240 k-points, bands at 366 k-points): 45 s on 16 vCPUs (AMD EPYC).", "r²SCAN single point with density of states (11 atoms, 135 k-points, 1,080-point k-mesh for the density of states): 12 s on 16 vCPUs (AMD EPYC).", "r²SCAN+SOC single point with density of states (11 atoms, 135 k-points, 1,080-point k-mesh for the density of states): 66 s on 16 vCPUs (AMD EPYC).", "Together these used 98 vCPU-minutes."]}}